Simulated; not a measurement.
{"fragment": "CoH(PF3)", "formula": "CoPHF3", "face": "CoSi₂(110)", "about": "Part of a network of reactions for the thermal atomic layer deposition of CoSi2 on itself. The slab was cut from the crystal at rev-vdW-DF2's lattice (a = 5.349 Å), and is 7.6 Å thick, with its lowest 60% of atoms held and Co and Si outermost. In rev-vdW-DF2 its surface energy is 16% above that of the lowest face that was tried, (111), at chemical potentials midway between those of the film's equilibria with its two neighbouring solids. In rev-vdW-DF2's tests of this slab with Cl, CO and an adatom, a finer k-mesh than the energies' moved an energy of adsorption by up to 0.03 eV (1.8%), a wider cell (where the site was the same) by 0.02 eV (1.3%), and more held layers by 0.03 eV (1.8%), where the percentages are of those energies' mean size.", "method": "Plane-wave PAW DFT. rev-vdW-DF2 made the structures and vibrations, from starts that learned potentials proposed, and r²SCAN+rVV10, optB88-vdW and RPBE are single points on those structures. optB88-vdW is close kin to rev-vdW-DF2, so their agreement shows little, and RPBE has no dispersion, so it binds large fragments too weakly. A star marks what is adsorbed. Each fragment is alone in its cell on a clean face, where a film that grows is crowded and rough. Energies are electronic, with no zero-point energy unless they say so. The slab is Co30Si60, with its lowest 54 atoms held, in a cell of 1.21 nm² by 25 Å, with a dipole correction. Its k-mesh is 2×2 shifted for structures and 3×3 shifted for energies, which are extrapolated from a Gaussian smearing of 0.2 eV. Each energy had a search for lower electronic states. rev-vdW-DF2's also tested for a magnet, and the other methods have spin only where it found one. Free molecules and solids were relaxed in rev-vdW-DF2 too, in cells and meshes of their own, and each method has one cutoff for them and the slab. Atoms count as bonded within 1.22 times the sum of their covalent radii plus 0.1 Å, and hollows of different stacking aren't told apart. Wavenumbers are with the slab held still, so by the reduced mass the stretch of a bond to one of its atoms is too low, by up to about half where that atom is much the lighter.", "search": "The learned potential PET-MAD relaxed 112 starts, which were made by docking it at random sites. It then tried 96 changes to the lowest. Another learned potential relaxed 144 more starts. DFT relaxed 3 of the proposed structures.", "known_errors": ["Against 9 binding energies of H, O and small molecules on Ru, Rh and Ir, derived from measurements, the mean absolute error was 0.33 eV (29% of the mean size) in rev-vdW-DF2, 0.49 (43%) in r²SCAN+rVV10, 0.33 (29%) in optB88-vdW and 0.29 (25%) in RPBE. In rev-vdW-DF2, all of them were too strong. RPBE's error is mostly that of NH₃ and two alkanes, which it binds too weakly or not at all. In rev-vdW-DF2, 7 differences between them of over 0.2 eV (0.61 on average) were 25% off, and 100% had the right sign. So rev-vdW-DF2 missed our pass mark (0.2 eV and 25%, with differences under 50% off and 85% right in sign). Trends between faces are barely tested. No measured case had a halogen, a precursor or a large ligand, or was on Mo or a compound.", "In all 26 whole reactions that were checked against tabulated enthalpies (of metal halides, carbonyls and RuO₄), all four methods put the way from the gaseous precursor to the film too far uphill, by a mean 1.6 to 1.9 eV a molecule (47% to 57% of the mean size). Their spread doesn't show this error, and how it's shared among the steps is unknown.", "A random 75 early fragments were searched again, about three times as hard and from another seed. In rev-vdW-DF2 that found a state over 0.1 eV lower (3% of a mean formation energy) in 6 of them, by at most 0.8 eV. The larger ones among them had had about 50 to 65 starts on PET-MAD, where later ones have 112."], "first_starts_that_became_something_else_on_PET-MAD": {"CoH(PF2)* + F*": 15, "Co(PF3)* + H*": 8, "CoH(PF2)F*": 5, "CoH(PF)* + 2 F*": 4, "others": 5}, "formation_energy_eV": {"reaction": "Co(solid) + 3 HF(g) + PH3(g) → CoH(PF3)* + 2.5 H2(g)", "rev-vdW-DF2": -3.42, "r²SCAN+rVV10": -3.78, "optB88-vdW": -3.38, "RPBE": -2.42, "range": "1.36 eV, 42% of their mean size (0.40 eV without RPBE)", "signs": "agree"}, "in_rev-vdW-DF2": {"bonded": "Co to 3 Co and 6 Si; H to 1 Co and 1 Si", "bonds_to_the_slab_Å": {"Co1–Si(s)": [2.39, 2.44, 2.5, 2.64, 2.66, 2.71], "Co1–Co(s)": [2.64, 2.68, 2.76], "H6–Co(s)": [1.67], "H6–Si(s)": [1.83]}, "own_bonds_Å": {"Co1–P3": 2.06, "F2–P3": 1.58, "P3–F4": 1.58, "P3–F5": 1.58, "Co1–H6": 1.71}, "bader_charge_e": -0.37, "bader_charges_e": {"Co1": -0.04, "F2": -0.8, "P3": 2.38, "F4": -0.79, "F5": -0.79, "H6": -0.33}, "work_function_eV": {"clean": 5.09, "with_it": 5.08}, "d_band_centre_of_the_bonded_atoms_when_clean_eV": -1.27, "largest_move_of_a_slab_atom_Å": 0.2, "wavenumbers_cm-1": "27 41 53 99 112 164 208 224 303 350 355 496 681 819 825 827 910 1235", "poses_and_their_eV_above_it_on_the_structures_mesh": [["Co to 3 Co and 6 Si; H to 1 Co and 1 Si", 0.0], ["Co to 2 Co and 6 Si; H to 1 Si", 0.21]], "structure_Å": "Co1 0.00 0.00 0.35; F2 -1.74 -0.79 2.91; P3 -0.38 -0.22 2.36; F4 -0.31 1.08 3.27; F5 0.59 -1.12 3.22; H6 1.16 1.08 1.01; Co(s) 0.61 -1.62 -1.80; Si(s) 1.33 0.56 -1.95; Si(s) -1.30 -0.35 -1.95; Co(s) 2.48 0.97 0.00; Co(s) -2.50 -0.77 -0.04; Si(s) -1.99 1.47 -0.02; Si(s) -0.73 -2.24 -0.06; Si(s) 0.76 2.49 -0.08; Si(s) 2.04 -1.28 -0.04"}, "run_times": ["a search for a fragment's poses with the learned potential PET-MAD (96 atoms): 1,131 s on 16 vCPUs (AMD EPYC).", "relaxations with a learned potential, and not DFT (96 atoms): 36 s on one shared H100.", "rev-vdW-DF2 relaxation of a slab, 4 runs (90 to 96 atoms): 25 to 297 s each on 16 vCPUs (AMD EPYC, Intel Xeon).", "rev-vdW-DF2 single point on a slab, with a search for lower electronic states, 3 runs (90 to 96 atoms): 59 to 470 s each on 16 vCPUs (AMD EPYC, Intel Xeon).", "r²SCAN+rVV10 single point on a slab, with a search for lower electronic states, 2 runs (90 to 96 atoms): 114 to 132 s each on 16 vCPUs (AMD EPYC).", "optB88-vdW single point on a slab, with a search for lower electronic states, 2 runs (90 to 96 atoms): 46 to 154 s each on 16 vCPUs (AMD EPYC, Intel Xeon).", "RPBE single point on a slab, with a search for lower electronic states, 2 runs (90 to 96 atoms): 38 to 53 s each on 16 vCPUs (AMD EPYC, Intel Xeon).", "rev-vdW-DF2 force constants of an adsorbate by finite differences in the DFT code (96 atoms): 480 s on 16 vCPUs (AMD EPYC)."]}